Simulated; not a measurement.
{"step": "HI* + O* → OH* + I*", "face": "D0₂₃-ZrAl₃(110)", "about": "Part of a network of reactions for the thermal atomic layer deposition of ZrAl3 on itself. The slab was cut from the crystal at rev-vdW-DF2's lattice (a = 4.007, c = 17.296 Å), and is 8.6 Å thick, with its lowest 57% of atoms held and Al outermost. In rev-vdW-DF2 it had the lowest surface energy of 26 endings of 5 low-index faces that aren't polar, each in its smallest cell, at chemical potentials midway between those of the film's equilibria with its two neighbouring solids. In rev-vdW-DF2's tests of this slab with Cl, CO and an adatom, a finer k-mesh than the energies' moved an energy of adsorption by up to 0.03 eV (1.9%), a wider cell (where the site was the same) by 0.01 eV (0.7%), and more held layers by 0.05 eV (3.6%), where the percentages are of those energies' mean size. The film is taken to be this form of the crystal, though it may grow in another, or be amorphous.", "method": "Plane-wave PAW DFT in our DFT code. rev-vdW-DF2 made the structures and vibrations, from starts that learned potentials proposed, and r²SCAN+rVV10, optB88-vdW and RPBE are single points on those structures. optB88-vdW is close kin to rev-vdW-DF2, so their agreement shows little, and RPBE has no dispersion, so it binds large fragments too weakly. A star marks what is adsorbed. Each fragment is alone in its cell on a clean face, where a film that grows is crowded and rough. Energies are electronic, with no zero-point energy unless they say so. The slab is Al66Zr18, with its lowest 48 atoms held, in a cell of 1.47 nm² by 25 Å, with a dipole correction. Its k-mesh is 2×2 shifted for structures and 3×3 shifted for energies, which are extrapolated from a Gaussian smearing of 0.2 eV. Each energy had a search for lower electronic states. rev-vdW-DF2's also tested for a magnet, and the other methods have spin only where it found one. Wavenumbers are with the slab held still, so by the reduced mass the stretch of a bond to one of its atoms is too low, by up to about half where that atom is much the lighter. Reactants and products are each at their lowest found, and apart, from runs that aren't among those timed here. Atoms count as bonded within 1.22 times the sum of their covalent radii plus 0.1 Å, and hollows of different stacking aren't told apart.", "search": "The learned potential PET-MAD began 18 scans and 40 guesses with the bonds half made, and refined the lowest, which it also tried at 24 other places. Another learned potential climbed from 32 copies of the lowest tops. DFT tried 2 of the lowest paths, and a lower one may exist. Moves between sites and conformers are taken to be faster than the step. One calculator jumped between all these structures, which is the likely cause of any warning on its trajectory's energy.", "known_errors": ["Against 15 barriers of small molecules on Ru, Rh, Ir and NiAl, derived from measurements (three are those of functionals that match molecular beams, one of them RPBE), the mean absolute error was 0.41 eV (46% of the mean size) in rev-vdW-DF2, 0.50 (55%) in r²SCAN+rVV10, 0.35 (39%) in optB88-vdW and 0.16 (18%) in RPBE. On average rev-vdW-DF2 put the 7 from the gas 0.56 eV (77%) too low, the 5 splittings on the surface 0.29 eV (31%) too low and the 3 recombinations 0.28 eV (22%) too high. In rev-vdW-DF2, 29 differences between them of over 0.2 eV (0.87 on average) were 58% off, and 86% had the right sign. So rev-vdW-DF2 missed our pass mark (0.2 eV and 25%, with differences under 50% off and 85% right in sign). RPBE met it. Trends between faces are barely tested. No measured case had a halogen, a precursor or a large ligand, or was on Mo or a silicide.", "A random 162 steps were searched again on PET-MAD alone, about three times as hard and from another seed. In rev-vdW-DF2 its top was over 0.1 eV lower (about 14% of a typical barrier) in 24, and that much higher in 11. Only 10 of the lower ones were converged saddles that lead to the products, and those were at most 0.5 eV lower.", "As a test of the program alone, VASP made r²SCAN+rVV10 single points on the same structures for 1099 steps of smaller fragments without spin. Its barriers differed from our DFT code's by a mean 0.004 eV (0.6% of their mean size), and by at most 0.03."], "outcome": "In DFT a rough band between a minimum of the reactants and one of the products showed no saddle above both, so the top is the highest minimum on it.", "top_above_the_reactants_eV": {"rev-vdW-DF2": 0.11, "r²SCAN+rVV10": 0.09, "optB88-vdW": 0.09, "RPBE": 0.02, "range": "0.09 eV, of values near zero (0.02 eV without RPBE)"}, "reaction_energy_eV": {"rev-vdW-DF2": -1.4, "r²SCAN+rVV10": -1.6, "optB88-vdW": -1.32, "RPBE": -1.53, "range": "0.28 eV, 19% of their mean size (0.28 eV without RPBE)", "signs": "agree"}, "rates": {"about": "By transition-state theory, at kT/h over the highest in free energy of the top and the two sides, with no tunnelling, diffusion or count of equivalent paths. Where two fragments meet, a constant is per site, and is to be multiplied by both coverages. The adsorbate's atoms vibrate harmonically on a rigid slab, with imaginary modes and those under 50 cm⁻¹ raised to that, which understates the entropy of what is loosely bound.", "°C": [200, 300, 400], "forward": {"rev-vdW-DF2_zero_point_change_to_the_top_eV": 0.05, "rev-vdW-DF2_prefactor_over_the_top_at_300_°C_per_s": "1.1e+13", "log10_rate_constant_per_s": {"rev-vdW-DF2": [11.4, 11.7, 12.0], "r²SCAN+rVV10": [11.5, 11.9, 12.1], "optB88-vdW": [11.5, 11.9, 12.1], "RPBE": [12.3, 12.5, 12.6], "range": [0.9, 0.8, 0.6], "range_without_RPBE": [0.1, 0.2, 0.1]}}, "backward": {"rev-vdW-DF2_zero_point_change_to_the_top_eV": -0.12, "rev-vdW-DF2_prefactor_over_the_top_at_300_°C_per_s": "2.0e+13", "log10_rate_constant_per_s": {"rev-vdW-DF2": [-1.5, 1.1, 3.0], "r²SCAN+rVV10": [-3.5, -0.5, 1.7], "optB88-vdW": [-0.5, 2.0, 3.8], "RPBE": [-2.1, 0.7, 2.7], "range": [3.0, 2.5, 2.1], "range_without_RPBE": [3.0, 2.5, 2.1]}}}, "in_rev-vdW-DF2": {"apart": {"HI*": "no bond to the slab", "O*": "O to 2 Al and 1 Zr", "I*": "I to 2 Al", "OH*": "O to 2 Al"}, "along_the_path": {"before": {"eV_against_the_top_on_the_structures_mesh": 0.0, "parting_I1–H2_Å": 1.66, "forming_H2–O3_Å": 1.83, "bonded": "O to 2 Al and 1 Zr"}, "top": {"eV_against_the_top_on_the_structures_mesh": 0.0, "parting_I1–H2_Å": 1.66, "forming_H2–O3_Å": 1.83, "bonded": "O to 2 Al and 1 Zr"}, "after": {"eV_against_the_top_on_the_structures_mesh": -0.9, "parting_I1–H2_Å": 2.6, "forming_H2–O3_Å": 1.0, "bonded": "I to 1 Al; O to 2 Al and 1 Zr"}}, "at_the_top": {"bonds_to_the_slab_Å": {"O3–Al(s)": [1.81, 1.81], "O3–Zr(s)": [2.33]}, "own_bonds_Å": {"I1–H2": 1.66}, "bader_charge_e": -1.68, "bader_charges_e": {"I1": -0.09, "H2": 0.04, "O3": -1.63}, "work_function_eV": {"clean": 4.21, "with_it": 4.53}, "d_band_centre_of_the_bonded_atoms_when_clean_eV": 1.24, "largest_move_of_a_slab_atom_Å": 0.17, "wavenumbers_cm-1": "7i 6i 39 264 374 389 434 579 1888", "structure_Å": "I1 0.00 0.00 3.72; H2 0.37 -0.30 2.13; O3 0.44 -0.34 0.30; Zr(s) 1.55 -1.44 -1.42; Al(s) -1.15 -1.00 -0.27; Al(s) 1.06 1.26 -0.27"}}, "run_times": ["a search for a fragment's poses with the learned potential PET-MAD (86 atoms): 326 s on 16 vCPUs (Intel Xeon).", "a search for a step's saddles with the learned potential PET-MAD (87 atoms): 1,651 s on 16 vCPUs (Intel Xeon).", "rev-vdW-DF2 search for a saddle and its ends in our DFT code, with the learned potential PET-MAD choosing the steps, 2 runs (87 atoms): 123 to 1,016 s each on 16 vCPUs (AMD EPYC).", "rev-vdW-DF2 relaxation of a slab in our DFT code (84 atoms): 34 s on 16 vCPUs (Intel Xeon).", "rev-vdW-DF2 single point on a slab in our DFT code, with a search for lower electronic states, 3 runs (84 to 87 atoms): 63 to 312 s each on 16 vCPUs (AMD EPYC, Intel Xeon).", "r²SCAN+rVV10 single point on a slab in our DFT code, with a search for lower electronic states, 2 runs (84 to 87 atoms): 99 to 145 s each on 16 vCPUs (AMD EPYC).", "optB88-vdW single point on a slab in our DFT code, with a search for lower electronic states, 2 runs (84 to 87 atoms): 56 to 89 s each on 16 vCPUs (AMD EPYC, Intel Xeon).", "RPBE single point on a slab in our DFT code, with a search for lower electronic states, 2 runs (84 to 87 atoms): 31 to 41 s each on 16 vCPUs (AMD EPYC, Intel Xeon).", "searches for saddles and their ends with a learned potential, and not DFT (87 atoms): 21 s on one shared H100.", "rev-vdW-DF2 force constants of an adsorbate by finite differences in our DFT code (87 atoms): 267 s on 16 vCPUs (AMD EPYC)."]}